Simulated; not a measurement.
{"formula": "TiW2Mn", "space_group": "F-43m", "property": "optical response and colour of a metal", "method": {"name": "r²SCAN", "program": "dft", "known_error": "In our tests on 21 metals, its reflectance near 633 nm missed the measured one by 4 percentage points in the median, but by 19 to 28 in copper, TiN and AuAl₂, and in an earlier test by 38 in VN."}, "notes": ["The spectrum is that of independent particles, without local fields or spin–orbit coupling. The free electrons' damping isn't calculated, but taken as 0.1 eV. The transitions between bands are smeared by 0.1 eV, and their lifetimes, which would smooth peaks and dips, are left out.", "A reflectance is a flat surface's at normal incidence, and the colour is that of its mirror reflection in daylight. They and ε are means over polarisations. The film is free-standing and has that mean ε, and the sunlight is AM1.5G. The sphere is far smaller than the wavelength, and a value for a range is a mean over photon energy. The dip is the lowest clear local minimum from 390 to 750 nm, and its place is only rough.", "These are the figures of the magnetic order that is given, and can change much with that order. The plasma energy and colour can be far off if the moments are false. Its magnetic order, with its orbitals, has less symmetry than the structure, and so adds to any difference between polarisations. Domains, or warmth, would average that part out.", "The lowest plasmon is taken as the first energy at which ε₁ rises through zero with an ε₂ under 2, or under 5 if that zero is sharp. The strongest peak of energy loss can lie far higher. Over 8 eV ε₁ often grazes zero, so the plasmon can be many eV wide, and another zero could have counted. Its energy hasn't been tested against measurement.", "The remaining notes are on the crystal's structure and ground state.", "r²SCAN can give a metal moments that are too large, or that the real one lacks, and can choose the wrong order."], "structure": {"cell": {"a": 6.208}, "sites": [["Ti", "4a", 0, 0, 0], ["W", "4b", 0.5, 0.5, 0.5], ["W", "4c", 0.25, 0.25, 0.25], ["Mn", "4d", 0.75, 0.75, 0.75]], "relaxed_in": "r²SCAN", "starting_structure": "a calculated one from the Open Quantum Materials Database"}, "values": {"unscreened_plasma_energy_of_free_electrons_eV": 4.3, "lowest_plasmon_eV": 23.69, "interband_onset_eV": null, "reflectance_percent": {"450 nm": 54, "550 nm": 61, "633 nm": 64, "650 nm": 64}, "permittivity_at_633_nm": {"ε1": -5.9, "ε2": 31}, "dip_in_reflectance": {"wavelength_nm": 420, "reflectance_percent": 50}, "interband_ε2": {"0.5 eV": 71, "0.75 eV": 68, "1 eV": 58, "1.25 eV": 49, "1.5 eV": 45, "2 eV": 30, "3 eV": 18, "5 eV": 16}, "plasmonic_quality_−ε1/ε2_at_633_nm": 0.19, "colour_CIELAB": {"L*": 82, "a*": 0, "b*": 6, "C*": 6}, "sunlight_absorbed_by_an_opaque_piece_percent": 36, "daylight_through_a_10_nm_film_percent": 17, "width_of_hyperbolic_range_eV": null, "absorption_of_a_small_sphere_in_water_um2_per_um3": {"400 to 700 nm": 12, "700 to 1350 nm": 3.2}, "mean_interband_ε2_from_800_to_2500_nm": 58}, "ground_state": {"method": "r²SCAN", "program": "dft", "energy_above_hull_meV_per_atom": 101, "magnetic_order": "antiferromagnetic"}, "notes_on_the_results": {"notes": ["The free electrons' plasma energy is 4.30 eV (4.6 along c, 4.2 along b and 4.2 along a). The mean ε₁ first rises through zero at 0.66 eV, but with an ε₂ of 76 that is too damped to count as a plasmon. The lowest zero that is sharp, or has little loss, is the plasmon at 23.69 eV.", "The mean ε₂ of the transitions between bands is already over 1 at 0.3 eV, the lowest energy that is looked at, so no onset is given. A clear window, in which it stays under 1 just above the plasmon, is looked for only where the plasmon lies under 5 eV.", "At 633 nm, depending on the polarisation, the reflectance runs from 61 to 68%, a contrast of 7 points.", "The absorption of a small sphere of it in water has no strong, clear peak between 0.5 and 5 eV, but rises to 34 μm² per μm³ by 5 eV. The sphere's plasmon needs ε₁ near −3.5 and a small ε₂.", "From 0.90 eV to 1.50 eV, ε₁ is negative for one polarisation and positive for another, and that is the widest of several such stretches. But to count as hyperbolic it has to be larger in size than ε₂ in both, and no such range is 0.05 eV wide. Within that stretch it comes nearest at 1.12 eV, where ε is −4.4 + 56i along a and 7.6 + 50i along c.", "The order of its spins splits polarisations that the structure makes alike, so its contrast between polarisations and any hyperbolic range may owe something to that order, and aren't given as values."]}, "run_times": {"this_property": ["r²SCAN single point with independent-particle optics (8 atoms, 720 k-points, 180-point k-mesh for the optics, 134 bands, k·p interpolation between the k-points, spin-polarised): 2.8 min on 4 vCPUs (Intel Xeon)."]}}